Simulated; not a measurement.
{"formula": "RbKCuF4", "space_group": "Cmcm", "property": "altermagnetism and spin splitting", "method": {"name": "r²SCAN+U (U = 3 eV on Cu)", "program": "dft", "known_error": "Its classing of a given order agreed with a second analysis for all 137 antiferromagnets in our tests, so it is as sure as the calculated order and structure."}, "notes": ["In the calculated order, spins are opposed in all of the Cu–Cu pairs at 4.18 Å and in none at 5.91 Å. The real crystal's pattern can be another.", "The remaining notes are on the crystal's structure and ground state.", "In our tests on five chlorides and bromides, the gap in r²SCAN with a U was up to 1.5 eV too narrow. We have tested no fluoride, whose gap may be several eV too narrow.", "r²SCAN+U can choose the wrong magnetic order, or give one to a crystal that really has none."], "structure": {"cell": {"a": 5.905, "b": 12.952, "c": 5.907}, "sites": [["Rb", "4c", 0, 0.104, 0.25], ["K", "4c", 0, 0.3867, 0.25], ["Cu", "4c", 0, 0.7474, 0.25], ["F", "4c", 0, 0.5994, 0.25], ["F", "4c", 0, 0.894, 0.25], ["F", "8d", 0.25, 0.25, 0]], "relaxed_in": "r²SCAN+U (U = 3 eV on Cu)", "starting_structure": "a calculated one from the Alexandria database"}, "values": {"is_altermagnet": false, "largest_spin_moment_within_a_sphere_μB": 0.8}, "ground_state": {"method": "r²SCAN+U", "program": "dft", "energy_above_hull_meV_per_atom": 16, "magnetic_order": "antiferromagnetic"}, "notes_on_the_results": {"notes": ["It isn't an altermagnet, since an inversion takes one spin's atoms to the other's, which makes the two spins' bands the same at every k-point. None of the orders that were searched is one."]}}